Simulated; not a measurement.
{"series": "Core levels after a step on amorphous Ta₂O₅ with 4.7 OH per nm²: first AlL₃ binds at O–H and loses L as HL; and in this step the grafted group loses L as HL to another O–H", "what_changes": "the ligand L", "about": "These values are gathered from the members' own records, and the series may have further members that aren't given here. A pair of members is compared in the methods that have both. The methods disagree on it if two put it in opposite orders, each by more than any stated margin, and it's otherwise too close to tell if one is within that margin. Signs are counted likewise. A percentage is null where the mean size is within the margin. Agreement between methods doesn't show that they're right.", "quantities": [{"quantity": "Al 2p3/2 binding energy from the clean face's vacuum level, in eV", "methods_and_checks": ["Plane-wave PAW DFT in VASP 6.6.1, as the difference of total energies with and without a core hole, corrected on a surface for the hole's periodic images. Each functional takes the same structure, which r²SCAN+rVV10 in our DFT code relaxed, mostly from a learned potential's proposal. Each element's binding energies are tied to one measured line, so the functionals' agreement on their size shows little, and it's their changes between members that test them. The runs have a frozen core, and on our test molecules r²SCAN's 2p shifts of Al, Si, P and S were on average 6 to 7% larger than all-electron PySCF's, by up to 0.6 eV, and some metals' were off by as large a share or more. A small shift whose initial- and final-state parts nearly cancel can be off by a larger one. A member with unlike atoms of an element gives the sort that its note names. Unless the quantity names an element, that atom can be of another element from one member to the next, as the one that binds comes first. Outside metals each face has its own zero, its vacuum level, so a change of binding energy between faces includes that of their potentials, and spectra wouldn't show it as it stands. Members can differ in their site and coverage, and their own records have the known errors."], "members": [{"member": "Et", "note": "2p3/2 of Al in C2H5Al, bonded to C, and to 3 O of the surface; its sort is unchecked against measurements", "r²SCAN": 78.4, "HSE06": 78.39, "PBEsol": 78.23}, {"member": "Me", "note": "2p3/2 of Al in CH3Al, bonded to C, and to 3 O of the surface; its sort is unchecked against measurements", "r²SCAN": 78.5, "HSE06": 78.48, "PBEsol": 78.33}], "agreement": {"margin": 0.1, "all methods": {"on_each_member's_sign": {"agree": 2, "disagree": 0}, "on_each_pair's_order": {"agree": 0, "disagree": 0, "too_close_to_tell": 1}}, "HSE06 against r²SCAN": {"on_each_member's_sign": {"agree": 2, "disagree": 0}, "on_each_pair's_order": {"agree": 0, "disagree": 0, "too_close_to_tell": 1}, "mean_difference": -0.015, "mean_absolute_difference_as_percent_of_the_mean_size": 0.0, "mean_absolute_difference_in_changes_between_members_as_percent_of_their_mean_size": null}, "PBEsol against r²SCAN": {"on_each_member's_sign": {"agree": 2, "disagree": 0}, "on_each_pair's_order": {"agree": 0, "disagree": 0, "too_close_to_tell": 1}, "mean_difference": -0.17, "mean_absolute_difference_as_percent_of_the_mean_size": 0.2, "mean_absolute_difference_in_changes_between_members_as_percent_of_their_mean_size": null}}}, {"quantity": "C 1s binding energy from the clean face's vacuum level, in eV", "methods_and_checks": ["Plane-wave PAW DFT in VASP 6.6.1, as the difference of total energies with and without a core hole, corrected on a surface for the hole's periodic images. Each functional takes the same structure, which r²SCAN+rVV10 in our DFT code relaxed, mostly from a learned potential's proposal. Each element's binding energies are tied to one measured line, so the functionals' agreement on their size shows little, and it's their changes between members that test them. The runs have a frozen core, and on our test molecules r²SCAN's 2p shifts of Al, Si, P and S were on average 6 to 7% larger than all-electron PySCF's, by up to 0.6 eV, and some metals' were off by as large a share or more. A small shift whose initial- and final-state parts nearly cancel can be off by a larger one. A member with unlike atoms of an element gives the sort that its note names. Unless the quantity names an element, that atom can be of another element from one member to the next, as the one that binds comes first. Outside metals each face has its own zero, its vacuum level, so a change of binding energy between faces includes that of their potentials, and spectra wouldn't show it as it stands. Members can differ in their site and coverage, and their own records have the known errors."], "members": [{"member": "Et", "note": "1s of C in C2H5Al, bonded to 2 H, C and Al; its sort is unchecked against measurements", "r²SCAN": 288.17, "HSE06": 288.24, "PBEsol": 288.28}, {"member": "Me", "note": "1s of C in CH3Al, bonded to 3 H and Al; its sort is unchecked against measurements", "r²SCAN": 288.2, "HSE06": 288.26, "PBEsol": 288.27}], "agreement": {"margin": 0.1, "all methods": {"on_each_member's_sign": {"agree": 2, "disagree": 0}, "on_each_pair's_order": {"agree": 0, "disagree": 0, "too_close_to_tell": 1}}, "HSE06 against r²SCAN": {"on_each_member's_sign": {"agree": 2, "disagree": 0}, "on_each_pair's_order": {"agree": 0, "disagree": 0, "too_close_to_tell": 1}, "mean_difference": 0.065, "mean_absolute_difference_as_percent_of_the_mean_size": 0.0, "mean_absolute_difference_in_changes_between_members_as_percent_of_their_mean_size": null}, "PBEsol against r²SCAN": {"on_each_member's_sign": {"agree": 2, "disagree": 0}, "on_each_pair's_order": {"agree": 0, "disagree": 0, "too_close_to_tell": 1}, "mean_difference": 0.09, "mean_absolute_difference_as_percent_of_the_mean_size": 0.0, "mean_absolute_difference_in_changes_between_members_as_percent_of_their_mean_size": null}}}, {"quantity": "shift from the substrate's own line, of a surface atom that the species has changed, in eV", "methods_and_checks": ["Plane-wave PAW DFT in VASP 6.6.1, as the difference of total energies with and without a core hole, corrected on a surface for the hole's periodic images. Each functional takes the same structure, which r²SCAN+rVV10 in our DFT code relaxed, mostly from a learned potential's proposal. Each element's binding energies are tied to one measured line, so the functionals' agreement on their size shows little, and it's their changes between members that test them. The runs have a frozen core, and on our test molecules r²SCAN's 2p shifts of Al, Si, P and S were on average 6 to 7% larger than all-electron PySCF's, by up to 0.6 eV, and some metals' were off by as large a share or more. A small shift whose initial- and final-state parts nearly cancel can be off by a larger one. A member with unlike atoms of an element gives the sort that its note names. Unless the quantity names an element, that atom can be of another element from one member to the next, as the one that binds comes first. Outside metals each face has its own zero, its vacuum level, so a change of binding energy between faces includes that of their potentials, and spectra wouldn't show it as it stands. Members can differ in their site and coverage, and their own records have the known errors."], "members": [{"member": "Et", "note": "1s of surface O bonded to Ta, and to Al of the species; its sort is unchecked against measurements", "r²SCAN": -0.58, "HSE06": -0.66, "PBEsol": -0.59}, {"member": "Me", "note": "1s of surface O bonded to Ta, and to Al of the species; its sort is unchecked against measurements", "r²SCAN": -0.58, "HSE06": -0.65, "PBEsol": -0.59}], "agreement": {"margin": 0.1, "all methods": {"on_each_member's_sign": {"agree": 2, "disagree": 0}, "on_each_pair's_order": {"agree": 0, "disagree": 0, "too_close_to_tell": 1}}, "HSE06 against r²SCAN": {"on_each_member's_sign": {"agree": 2, "disagree": 0}, "on_each_pair's_order": {"agree": 0, "disagree": 0, "too_close_to_tell": 1}, "mean_difference": -0.075, "mean_absolute_difference_as_percent_of_the_mean_size": 12.9, "mean_absolute_difference_in_changes_between_members_as_percent_of_their_mean_size": null}, "PBEsol against r²SCAN": {"on_each_member's_sign": {"agree": 2, "disagree": 0}, "on_each_pair's_order": {"agree": 0, "disagree": 0, "too_close_to_tell": 1}, "mean_difference": -0.01, "mean_absolute_difference_as_percent_of_the_mean_size": 1.7, "mean_absolute_difference_in_changes_between_members_as_percent_of_their_mean_size": null}}}]}